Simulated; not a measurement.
{"formula": "Na3SbO3", "space_group": "I-43m", "property": "point defect", "of": {"defect": "Cl on O's site"}, "method": {"name": "HSE06 supercell at one k-point, with the atoms held where r²SCAN left them after a search in PBEsol, and corrected for its size", "program": "VASP 6.6.1, with our DFT code for the band gap and the permittivities, and pydefect 0.10.1 for the correction"}, "notes": ["Charges from +1 to −1 were calculated, in a supercell of 56 atoms whose images lie 9.5 Å apart. There, at one mean-value k-point, away from Γ, VASP relaxed eleven defect structures with PBEsol, and then, with r²SCAN, the best at each charge that the defect held. A relaxation stops, often at its first step in the second functional, once it is predicted to gain under 4 meV more in the first or 8 meV in the second, and that gain is counted. One that runs out of steps may have up to 50 meV left. The size correction (after Kumagai and Oba) uses a static permittivity of 6.5.", "Only the nearest neighbours are listed, so longer bonds may be left out.", "The remaining notes are on the crystal's structure and ground state.", "The gap in r²SCAN is typically 20 to 30% too narrow, by our tests."], "caution": "Some of these results are doubtful; see the notes after them.", "values": {"host_band_gap_eV": 4.08, "stable_charges": [1, 0, -1], "transition_levels": [{"charges": "+1/0", "above_valence_band_eV": 1.96, "below_conduction_band_eV": 2.13}, {"charges": "0/-1", "above_valence_band_eV": 3.0, "below_conduction_band_eV": 1.08}]}, "structure": {"cell": {"a": 9.465}, "sites": [["Na", "24g", 0.1216, 0.1216, 0.3972], ["Sb", "8c", 0.3547, 0.3547, 0.3547], ["O", "24g", 0.1304, 0.1304, 0.6486]], "relaxed_in": "r²SCAN", "starting_structure": "a calculated one from the Materials Project"}, "ground_state": {"method": "r²SCAN", "program": "our DFT code", "energy_above_hull_meV_per_atom": 0, "magnetic_order": "none"}, "notes_on_the_results": {"notes": ["VASP then ran HSE06 on three of the defect's structures and on the perfect cell, with the atoms held. Those are the states that were stable in r²SCAN or might become so, and the hybrid hasn't tested any other charge. The valence-band top is the perfect cell's highest level, moved by r²SCAN's step from its k-point to the true top, and the gap of 4.1 eV is HSE06's by our DFT code. These values leave out spin–orbit coupling, which narrows the ground state's gap by 0.05 eV.", "As the Fermi level rises through the gap, the defect's charge goes from +1 to 0, then −1. (+1/0) lies 1.96 eV above the valence-band top and 2.13 eV below the conduction-band bottom. (0/−1) lies 3.00 eV above the valence-band top and 1.08 eV below the conduction-band bottom.", "Counting from the valence-band top, the study from r²SCAN's energies, in the same gap, has (+1/0) at 1.88 eV; (0/−1) at 2.94 eV.", "At a charge of +1, it has 5 Na at 2.57 to 2.61 Å and 1 Sb at 2.58 Å, where O had 1 Sb at 1.96 Å and 5 Na at 2.38 to 2.43 Å. At a charge of 0, with one unpaired electron and 55% of the atoms' spin on one Sb, it has 5 Na at 2.54 Å and 1 Sb at 2.99 Å, where O had 1 Sb at 1.96 Å and 5 Na at 2.38 to 2.43 Å, and lies 0.3 Å off the site, and one Sb atom has moved 0.7 Å away from the defect's site. At a charge of −1, it has 5 Na at 2.52 Å, where O had 1 Sb at 1.96 Å and 5 Na at 2.38 to 2.43 Å (of which 1 Sb is now 3.27 Å away), and lies 0.4 Å off the site, and one Sb atom has moved 0.9 Å away from the defect's site.", "HSE06 often makes so wide a gap too narrow, by a few tenths of an eV or, in the widest, by over 2 eV, so levels may lie further from one edge or both than is given, and one just inside the true gap may be missed."], "on_the_method": {"known_error": "Twenty donors' levels were 0.13 eV from measured ones on average, but the eight deeper than 0.1 eV were 0.3 off and the worst 1.2."}}, "run_times": {"this_property": ["Our DFT code, HSE06 single point with band energies (28 atoms, 3×3×3 k-mesh, bands at 2 k-points): 69 s on 16 vCPUs (AMD EPYC).", "Our DFT code, r²SCAN single point with band energies (28 atoms, 4×4×4 k-mesh, bands at 4 k-points): 17 s on 4 vCPUs (AMD EPYC).", "Our DFT code, r²SCAN DFPT Γ-point phonons, permittivity and Born charges with their ground state (28 atoms, 3×3×3 k-mesh, further k-points of its own for the field's response): 50 s on 16 vCPUs (AMD EPYC).", "pydefect, finite-size charge corrections, 12 runs: 2 to 3 s each on 4 vCPUs (AMD EPYC), summing to 28 s.", "Its runs, timed or not, include those on the perfect crystal, and the semilocal search for the defect's structures."]}}